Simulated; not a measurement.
{"formula": "ErOCl", "space_group": "R-3m", "property": "band gap", "method": {"name": "HSE06, without phonons or spin–orbit coupling", "program": "our DFT code", "known_error": "In our tests on crystals other than halides to which it gave 4 to 6 eV, HSE06 missed 14 measured band gaps by 0.4 eV on average, nearly always too narrow, and 28 edges of absorption by as much, either way."}, "notes": ["HSE06's band edges were sought on its k-mesh, at points where the ground state's bands lie at or near their edges, and where its own levels pointed to a narrower gap. So a place that symmetry doesn't fix is usually taken from those bands, and is only rough.", "Real 4f levels can lie within the gap, and absorb light below it.", "Coordinates of k are in the reciprocal axes of the conventional cell.", "The remaining notes are on the crystal's structure and ground state.", "Er is calculated as trivalent, with its 4f electrons held in the core, so their moment and levels are left out. Its PAW file is pslibrary's, regenerated with an added f projector that was set by agreement with VASP."], "caution": "The crystal's structure or ground state is in some doubt; see the notes after the results.", "values": {"band_gap_eV": 5.93, "gap_type": "indirect", "valence_top_at": "Γ", "conduction_bottom_at": "near k = (0.33, 0.33, 0.5)", "least_direct_gap_eV": 6.44, "least_direct_gap_at": "Γ"}, "structure": {"cell": {"a": 3.725, "c": 27.746}, "sites": [["Er", "6c", 0, 0, 0.2173], ["O", "6c", 0, 0, 0.1366], ["Cl", "6c", 0, 0, 0.3875]], "relaxed_in": "r²SCAN+rVV10", "starting_structure": "a calculated one from the Open Quantum Materials Database"}, "ground_state": {"method": "r²SCAN+rVV10", "program": "our DFT code", "energy_above_hull_meV_per_atom": 0, "band_gap_eV": 4.9, "magnetic_order_without_4f_moments": "none"}, "notes_on_the_results": {"notes": ["The remaining notes are on the crystal's structure and ground state.", "Learned potentials relaxed some other structures of this formula and put them higher, and DFT didn't calculate them, so one may still be lower."]}, "run_times": {"this_property": ["Our DFT code, HSE06 single point with band energies (6 atoms, 50 k-points, bands at 4 k-points): 22 s on 16 vCPUs (Intel Xeon)."]}}